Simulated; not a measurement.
{"material": "amorphous Al₀.₆Ti₀.₄O₁.₇ on 4H-SiC", "family": "amorphous insulators on GaN and silicon carbide", "design": {"channel": "4H-SiC", "host": "Al", "guest": "Ti", "share": 0.4, "nitrogen": 0}, "what": "one cell of amorphous Al₀.₆Ti₀.₄O₁.₇", "formula": "Al26Ti17O73", "method": "Quenched from the melt with the learned potential PET-MAD, which also gave the vibrations, and relaxed with its cell in r²SCAN (our DFT code). The gap with vibrations is from one snapshot, so its difference from the gap at rest is noisy. A gap is at Γ. It passes over one filled level for every 20 anions, and up to as many empty ones that are spread over fewer than ten atoms. The optical permittivity is from r²SCAN in VASP.", "check_against_measurements": {"summary": "Barriers for holes were compared with 18 photoemission values from three groups, mostly of simple oxides on GaN. A change of insulator within one group's values was 0.63 eV off, against 1.03 eV for predicting no change, but among the metal oxides alone it was hardly better than predicting no change. Barriers for electrons failed the same check (1.6 eV off, no better than no change), and oxynitrides, the interface's own dipole and the other properties are unchecked.", "properties": {"barrier for holes": {"bar": "missed, with an error in a change of 0.63 eV, where 0.5 was allowed and predicting no change gives 1.03", "least_change_taken_as_resolved": "0.65 eV"}}, "failed": {"barrier for electrons": "an error in a change of 1.63 eV, against a bar of 0.50 and 1.60 for predicting no change"}}, "known_limit": "Against 12 measured cases on GaN and SiC, ten of this method's conduction edges were within about 0.8 eV, as often high as low. MgO's was about 3 eV too low, and that of an oxide of Al and Ti 1.5 eV too high. So a change in the barrier for electrons between insulators was no better than predicting none.", "caveats": ["By our own rule, a cell is partly crystallised if its cations' strongest Bragg peak is over half a perfect crystal's. Glassy ones have 0.15 to 0.4 of it, and some lie between.", "The hybrid's gaps of these glasses can miss those of real films by about 2 eV either way. Silica's is 9.9 eV against a measured 8.9 (Afanas'ev and Stesmans, 2000), and MgO's barriers on GaN are 2.3 eV for holes and 0.1 for electrons, against a measured 1.2 and 2.8 (Supardan and colleagues, 2019)."], "quench_ps": 13.8, "partly_crystallised": false, "density_g_cm3": 3.105, "optical_permittivity_zz": 3.465, "gap_ev": {"r2scan": 3.792, "hse06": 5.082, "dielectric_dependent_pbe0": 6.249, "dielectric_dependent_pbe0_with_vibrations": 5.846}, "cations": {"Al": {"anions_around": 4.538, "median_bond_angstrom": 1.807}, "Ti": {"anions_around": 5.353, "median_bond_angstrom": 1.953}}, "largest_force_left_ev_angstrom": 0.048, "structure_from_learned_potential": {"lattice_angstrom": [[11.337, 0.0, 0.0], [0.0, 11.337, 0.0], [0.0, 0.0, 11.337]], "sites_fractional": [["O", 0.4053, 0.4881, 0.4822], ["O", 0.7359, 0.7007, 0.8016], ["O", 0.2439, 0.0727, 0.2264], ["O", 0.7912, 0.7511, 0.5004], ["Al", 0.7511, 0.027, 0.5837], ["Al", 0.1564, 0.3932, 0.2955], ["Al", 0.2013, 0.7437, 0.6742], ["Al", 0.6715, 0.5798, 0.8916], ["O", 0.5998, 0.0996, 0.5703], ["O", 0.4225, 0.0373, 0.8393], ["O", 0.8906, 0.8419, 0.0593], ["Al", 0.6873, 0.0898, 0.0633], ["O", 0.5398, 0.6676, 0.5991], ["O", 0.0727, 0.4544, 0.8322], ["Al", 0.2669, 0.8539, 0.925], ["Ti", 0.2047, 0.4571, 0.6986], ["Al", 0.1221, 0.5973, 0.9064], ["O", 0.3992, 0.6843, 0.3781], ["O", 0.2226, 0.2893, 0.7118], ["Al", 0.7864, 0.0093, 0.8619], ["O", 0.7194, 0.9802, 0.4254], ["Al", 0.1471, 0.059, 0.0974], ["O", 0.8713, 0.8615, 0.3181], ["Al", 0.0876, 0.5925, 0.1933], ["O", 0.6634, 0.7528, 0.2467], ["O", 0.0257, 0.4486, 0.2298], ["Al", 0.4386, 0.7624, 0.5159], ["O", 0.8545, 0.2765, 0.2823], ["O", 0.7597, 0.5726, 0.3451], ["O", 0.1979, 0.5439, 0.317], ["O", 0.1849, 0.6185, 0.7597], ["O", 0.0371, 0.9883, 0.1851], ["O", 0.0188, 0.2274, 0.5905], ["Al", 0.8937, 0.2124, 0.6851], ["O", 0.1781, 0.0852, 0.4883], ["O", 0.6833, 0.8879, 0.6484], ["O", 0.4603, 0.6474, 0.1416], ["O", 0.5973, 0.4433, 0.9754], ["O", 0.1007, 0.2722, 0.3705], ["Al", 0.7224, 0.4379, 0.6712], ["Ti", 0.4905, 0.747, 0.2633], ["Ti", 0.9752, 0.8157, 0.473], ["O", 0.1323, 0.5202, 0.0494], ["Ti", 0.9539, 0.2651, 0.4385], ["O", 0.833, 0.0948, 0.983], ["O", 0.9563, 0.0934, 0.3777], ["O", 0.7357, 0.6595, 0.0194], ["O", 0.881, 0.889, 0.8314], ["Ti", 0.7712, 0.6267, 0.1848], ["O", 0.6078, 0.4948, 0.7589], ["Ti", 0.2259, 0.3771, 0.0345], ["Al", 0.5371, 0.9855, 0.4821], ["Ti", 0.3995, 0.6608, 0.9964], ["O", 0.7728, 0.5685, 0.6079], ["O", 0.0834, 0.1921, 0.0569], ["O", 0.5571, 0.8327, 0.4236], ["O", 0.9254, 0.6512, 0.1903], ["O", 0.0899, 0.8864, 0.3907], ["Ti", 0.8571, 0.5698, 0.4648], ["Al", 0.2803, 0.583, 0.4466], ["O", 0.9868, 0.6742, 0.9079], ["Ti", 0.4779, 0.4408, 0.8686], ["O", 0.4622, 0.0544, 0.3644], ["Al", 0.7111, 0.2292, 0.2441], ["O", 0.8454, 0.3595, 0.7045], ["O", 0.7979, 0.4686, 0.8944], ["O", 0.4094, 0.8751, 0.2179], ["O", 0.2908, 0.708, 0.5549], ["Ti", 0.9817, 0.9334, 0.7039], ["O", 0.3484, 0.4823, 0.9693], ["O", 0.6779, 0.2477, 0.0888], ["O", 0.2695, 0.8551, 0.7643], ["Al", 0.6482, 0.2353, 0.5037], ["Al", 0.7353, 0.3817, 0.019], ["O", 0.6182, 0.2497, 0.3573], ["O", 0.1999, 0.9703, 0.9883], ["Al", 0.9275, 0.3955, 0.8393], ["O", 0.0763, 0.0505, 0.7229], ["O", 0.1851, 0.4927, 0.5524], ["O", 0.3777, 0.4788, 0.7173], ["O", 0.8937, 0.329, 0.0339], ["Al", 0.8349, 0.0175, 0.3208], ["Al", 0.7152, 0.8226, 0.3818], ["Ti", 0.6945, 0.7314, 0.6453], ["Al", 0.1579, 0.1568, 0.63], ["Al", 0.3641, 0.9678, 0.708], ["Al", 0.4974, 0.9728, 0.959], ["O", 0.4331, 0.9092, 0.5831], ["O", 0.9016, 0.9494, 0.566], ["O", 0.8014, 0.1928, 0.5368], ["Ti", 0.3431, 0.2001, 0.8087], ["Al", 0.9004, 0.382, 0.1816], ["O", 0.2391, 0.7042, 0.9584], ["O", 0.5105, 0.6285, 0.8929], ["Ti", 0.8568, 0.7499, 0.9328], ["O", 0.4192, 0.8382, 0.9696], ["O", 0.9581, 0.2384, 0.8334], ["O", 0.2548, 0.3494, 0.1813], ["O", 0.0611, 0.8056, 0.6335], ["O", 0.9127, 0.4171, 0.4672], ["Al", 0.9522, 0.1948, 0.9808], ["Ti", 0.4947, 0.4978, 0.6041], ["O", 0.2998, 0.1007, 0.6761], ["O", 0.1196, 0.7449, 0.1761], ["O", 0.2802, 0.2494, 0.9453], ["Ti", 0.116, 0.0484, 0.3555], ["O", 0.7689, 0.4644, 0.1501], ["O", 0.6517, 0.9878, 0.9373], ["Ti", 0.9907, 0.8328, 0.1859], ["Ti", 0.4066, 0.0325, 0.2243], ["O", 0.9935, 0.6625, 0.4422], ["O", 0.7434, 0.0726, 0.2098], ["O", 0.8103, 0.0818, 0.7276], ["O", 0.615, 0.3719, 0.5761], ["O", 0.4747, 0.2879, 0.8141], ["O", 0.5138, 0.0576, 0.0928]]}, "structure_after_r2scan": {"lattice_angstrom": [[10.987, -0.125, 0.041], [-0.125, 11.39, -0.055], [0.041, -0.055, 11.466]], "sites_fractional": [["O", 0.4032, 0.4823, 0.489], ["O", 0.737, 0.6981, 0.8028], ["O", 0.2487, 0.0829, 0.2242], ["O", 0.7947, 0.7505, 0.4981], ["Al", 0.7506, 0.0257, 0.587], ["Al", 0.1549, 0.3937, 0.2896], ["Al", 0.1971, 0.741, 0.6772], ["Al", 0.6691, 0.5739, 0.8886], ["O", 0.5958, 0.095, 0.5731], ["O", 0.4295, 0.0387, 0.8356], ["O", 0.8917, 0.8418, 0.0604], ["Al", 0.6909, 0.0843, 0.0664], ["O", 0.541, 0.664, 0.5998], ["O", 0.0817, 0.4446, 0.855], ["Al", 0.2686, 0.8574, 0.9226], ["Ti", 0.2011, 0.4552, 0.7034], ["Al", 0.123, 0.5972, 0.9135], ["O", 0.3961, 0.6754, 0.3811], ["O", 0.2243, 0.2872, 0.7135], ["Al", 0.7969, 0.0112, 0.8652], ["O", 0.7152, 0.9776, 0.4292], ["Al", 0.1549, 0.0675, 0.0949], ["O", 0.8696, 0.8644, 0.3166], ["Al", 0.085, 0.5969, 0.2013], ["O", 0.6604, 0.7501, 0.2461], ["O", 0.0181, 0.4526, 0.2372], ["Al", 0.4379, 0.7567, 0.5168], ["O", 0.8474, 0.2774, 0.2861], ["O", 0.7575, 0.5719, 0.345], ["O", 0.1985, 0.5414, 0.3211], ["O", 0.172, 0.6166, 0.7608], ["O", 0.0366, 0.9988, 0.1777], ["O", 0.0224, 0.2299, 0.589], ["Al", 0.8957, 0.2168, 0.6869], ["O", 0.1858, 0.0938, 0.4847], ["O", 0.686, 0.8838, 0.6497], ["O", 0.4545, 0.6426, 0.14], ["O", 0.5796, 0.4235, 0.9759], ["O", 0.1016, 0.2695, 0.3626], ["Al", 0.7276, 0.4392, 0.6695], ["Ti", 0.482, 0.7406, 0.2629], ["Ti", 0.9801, 0.8199, 0.4692], ["O", 0.1255, 0.5277, 0.0588], ["Ti", 0.951, 0.2674, 0.4405], ["O", 0.8433, 0.0927, 0.9896], ["O", 0.953, 0.0976, 0.3785], ["O", 0.732, 0.6553, 0.0185], ["O", 0.8896, 0.8908, 0.8331], ["Ti", 0.7639, 0.6252, 0.1833], ["O", 0.6099, 0.4895, 0.7603], ["Ti", 0.211, 0.3825, 0.026], ["Al", 0.5382, 0.9803, 0.4787], ["Ti", 0.3958, 0.6605, 0.995], ["O", 0.7794, 0.5711, 0.6081], ["O", 0.1063, 0.2028, 0.0384], ["O", 0.5543, 0.8268, 0.4217], ["O", 0.9218, 0.6542, 0.1903], ["O", 0.0912, 0.8991, 0.3843], ["Ti", 0.8596, 0.5729, 0.4612], ["Al", 0.2758, 0.5759, 0.4534], ["O", 0.9804, 0.6664, 0.9087], ["Ti", 0.4589, 0.4273, 0.8727], ["O", 0.4634, 0.0439, 0.3608], ["Al", 0.7015, 0.2233, 0.2488], ["O", 0.8541, 0.3661, 0.7082], ["O", 0.7926, 0.4619, 0.9034], ["O", 0.3985, 0.8662, 0.2163], ["O", 0.2875, 0.7015, 0.5591], ["Ti", 0.9827, 0.9366, 0.6997], ["O", 0.3273, 0.5018, 0.9618], ["O", 0.6752, 0.2409, 0.094], ["O", 0.2671, 0.8566, 0.764], ["Al", 0.643, 0.2325, 0.5086], ["Al", 0.7249, 0.3764, 0.0232], ["O", 0.6098, 0.2416, 0.3644], ["O", 0.2171, 0.9793, 0.9908], ["Al", 0.9263, 0.3944, 0.849], ["O", 0.0822, 0.0537, 0.7211], ["O", 0.1772, 0.4869, 0.5588], ["O", 0.3724, 0.4827, 0.7219], ["O", 0.8966, 0.3289, 0.0407], ["Al", 0.8311, 0.017, 0.323], ["Al", 0.7146, 0.8178, 0.3819], ["Ti", 0.698, 0.7283, 0.647], ["Al", 0.1643, 0.1598, 0.6276], ["Al", 0.368, 0.9681, 0.7053], ["Al", 0.4995, 0.9721, 0.9551], ["O", 0.4323, 0.9037, 0.5813], ["O", 0.9045, 0.954, 0.5625], ["O", 0.8005, 0.1948, 0.5423], ["Ti", 0.3574, 0.202, 0.7982], ["Al", 0.8911, 0.3838, 0.1868], ["O", 0.2316, 0.7125, 0.9586], ["O", 0.5095, 0.6188, 0.8947], ["Ti", 0.8547, 0.7502, 0.9338], ["O", 0.4245, 0.8358, 0.9621], ["O", 0.9549, 0.2392, 0.8365], ["O", 0.2487, 0.3561, 0.1687], ["O", 0.0602, 0.8078, 0.6285], ["O", 0.9119, 0.4186, 0.4678], ["Al", 0.9594, 0.2002, 0.9822], ["Ti", 0.4954, 0.4937, 0.6086], ["O", 0.3101, 0.1017, 0.6688], ["O", 0.1224, 0.7497, 0.1846], ["O", 0.3276, 0.2944, 0.9303], ["Ti", 0.1193, 0.0641, 0.3534], ["O", 0.7575, 0.4617, 0.1515], ["O", 0.6583, 0.9858, 0.9377], ["Ti", 0.9932, 0.8395, 0.1867], ["Ti", 0.4076, 0.0231, 0.2223], ["O", 0.9999, 0.6675, 0.4324], ["O", 0.7379, 0.0689, 0.2139], ["O", 0.8144, 0.0806, 0.7292], ["O", 0.6192, 0.3733, 0.5733], ["O", 0.4868, 0.2881, 0.773], ["O", 0.5155, 0.0503, 0.0917]]}, "run_times": ["r²SCAN and HSE06 on the channel's crystal in our DFT code (8 atoms): 8 s on 16 vCPUs (Intel Xeon).", "melt, quench and vibrations of the glass with PET-MAD, 6 runs (116 atoms): 2,642 to 3,675 s each on 4 vCPUs (AMD EPYC).", "r²SCAN relaxation of the glass in our DFT code, 6 runs (116 atoms): 158 to 396 s each on 16 vCPUs (AMD EPYC, Intel Xeon).", "levels of the glass in our DFT code, once with HSE06 and twice with dielectric-dependent PBE0, 6 runs (116 atoms): 231 to 496 s each on 16 vCPUs (AMD EPYC, Intel Xeon).", "melt and quench of the insulator on the channel with PET-MAD, 10 runs (288 atoms): 1,000 to 1,535 s each on 16 vCPUs (AMD EPYC, Intel Xeon).", "r²SCAN relaxation of the stack in our DFT code, 10 runs (384 atoms): 175 to 485 s each on 16 vCPUs (AMD EPYC, Intel Xeon)."]}